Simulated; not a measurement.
{"formula": "Zr2O(PO4)2", "space_group": "Cmce", "property": "Seebeck coefficient against doping and temperature", "of": {"carriers": "holes"}, "method": {"name": "Boltzmann equation at a constant relaxation time, on r²SCAN's bands with spin–orbit coupling", "program": "The DFT code and BoltzTraP2 26.3.1", "known_error": "In our only tests with gaps over 1 eV in r²SCAN, on three oxides and TiCoSb, whose gaps reach 2.2 eV, it fell short of all 14 measured coefficients, typically by a third. Our checks add no k-points between the lines that a note describes, so a value can occasionally be off by several times what they show, above all where many bands cross near an edge, as in a supercell."}, "notes": ["Each mass is that of one parabolic band with as many holes and the same conductivity or Seebeck coefficient.", "The values without an axis are for grains of all orientations side by side.", "While one sign of carrier conducts, the coefficient depends on how the relaxation time changes with energy, and not on its length. The second set of values has scattering in proportion to the density of states, which in doped crystals missed measurements by more, nearly always falling short, and sometimes had the wrong sign.", "Doping only moves the Fermi level in the static crystal's bands, which is crude at 10²¹ per cm³. Phonon drag and polarons are left out, and whether the crystal can be so doped or so heated isn't calculated.", "The remaining notes are on the crystal's structure and ground state.", "The gap in r²SCAN is typically 20 to 30% too narrow, by our tests."], "caution": "Some of these results are doubtful; see the notes after them.", "values": {"net_doping_per_cm3": [1e+18, 1e+19, 1e+20, 1e+21], "seebeck_coefficient_microvolt_per_K": {"300 K": [700, 502, 306, 131], "600 K": [787, 588, 391, 199], "900 K": [830, 632, 434, 238]}, "seebeck_coefficient_with_scattering_by_density_of_states_microvolt_per_K": {"300 K": [654, 455, 259, 77], "600 K": [738, 539, 342, 153], "900 K": [790, 592, 394, 202]}, "seebeck_coefficient_by_axis_microvolt_per_K": {"a": {"300 K": [677, 479, 282, 98], "600 K": [758, 560, 362, 172], "900 K": [816, 618, 420, 228]}, "b": {"300 K": [700, 502, 305, 120], "600 K": [767, 569, 371, 175], "900 K": [804, 606, 408, 210]}, "c": {"300 K": [836, 638, 445, null], "600 K": [879, 680, 481, 274], "900 K": [882, 684, 485, 282]}}, "conductivity_over_relaxation_time_1e18_per_ohm_m_s": {"300 K": [0.0071, 0.071, 0.7, 6.0], "600 K": [0.0052, 0.052, 0.51, 4.7], "900 K": [0.0041, 0.041, 0.41, 3.8]}, "conductivity_over_relaxation_time_by_axis_1e18_per_ohm_m_s": {"a": {"300 K": [0.0096, 0.096, 0.93, 6.9], "600 K": [0.0056, 0.056, 0.55, 4.6], "900 K": [0.0039, 0.039, 0.39, 3.5]}, "b": {"300 K": [0.01, 0.1, 1.0, 8.7], "600 K": [0.0068, 0.068, 0.67, 6.0], "900 K": [0.0048, 0.048, 0.48, 4.3]}, "c": {"300 K": [0.0016, 0.016, 0.17, null], "600 K": [0.0032, 0.032, 0.32, 3.6], "900 K": [0.0035, 0.035, 0.35, 3.6]}}, "fermi_level_below_the_valence_band_top_eV": {"300 K": [-0.15, -0.09, -0.03, 0.05], "600 K": [-0.36, -0.24, -0.12, 0.01], "900 K": [-0.6, -0.42, -0.24, -0.05]}, "conductivity_mass_in_electron_masses": {"300 K": [4.0, 4.0, 4.0, 4.7], "600 K": [5.4, 5.4, 5.5, 6.0], "900 K": [6.9, 6.9, 6.9, 7.4]}, "seebeck_mass_in_electron_masses": {"300 K": [5.0, 5.0, 5.0, 5.0], "600 K": [4.8, 4.8, 4.8, 4.8], "900 K": [4.5, 4.5, 4.5, 4.4]}, "highest_power_factor_over_relaxation_time_1e10_W_per_m_K2_s": {"300 K": 10, "600 K": 19, "900 K": 22}, "doping_at_that_power_factor_per_cm3": {"300 K": 7e+20, "600 K": 1e+21, "900 K": 1e+21}, "seebeck_coefficient_at_that_power_factor_microvolt_per_K": {"300 K": 150, "600 K": 199, "900 K": 238}, "gap_of_these_bands_eV": 4.87}, "structure": {"cell": {"a": 6.666, "b": 8.704, "c": 11.925}, "sites": [["Zr", "8f", 0, 0.2057, 0.0627], ["P", "8f", 0, 0.1068, 0.3533], ["O", "4a", 0, 0, 0], ["O", "8f", 0, 0.0632, 0.6228], ["O", "8f", 0, 0.1383, 0.229], ["O", "16g", 0.1754, 0.1904, 0.415]], "relaxed_in": "r²SCAN", "starting_structure": "a measured one from the Crystallography Open Database"}, "ground_state": {"method": "r²SCAN", "program": "dft", "energy_above_hull_meV_per_atom": 0, "magnetic_order": "none"}, "notes_on_the_results": {"notes": ["The bands have a gap of 4.87 eV, against a gap of 4.88 eV without spin–orbit coupling.", "Within 0.3 eV of their top, the valence bands have maxima at the zone-boundary point k = (0, 0, 0.5) (one valley, shared by 2 bands) and at the zone-boundary point k = (0, 0, 0.5) (one valley, shared by 2 bands, 0.21 eV lower). Here k is in the reciprocal axes of the conventional cell. Valleys with a barrier of under 15 meV between them count as one. Where two bands cross, the interpolation can make the crossing look like a valley.", "The sums count the calculated bands' states within 1.2 eV of the band edges, with BoltzTraP2's limit on the Fermi function's argument (fd._FD_XMAX) set to 60. For the second set, our script finds the mean squared velocity at each energy in bins of 0.005 meV, on up to eight randomly shifted k-meshes.", "BoltzTraP2 interpolated the bands from 301 k-points that symmetry leaves distinct, and misses further points near the edges by about 1 meV. The crystal's lattice planes lie up to 11.9 Å apart, so each k-point near a band edge was put on a line of 12 across the zone, at right angles to those planes. As a check, the sums were repeated with lines of half as many, and with a Fourier series that is smoother from one line to the next, each time with other random shifts. That changes the given tables of Seebeck coefficients and conductivities by 5% or less, with a coefficient's size taken as at least 86 μV/K and at most 500. Any that it changes by over 5%, or doesn't give, is null, as is an axis's coefficient wherever its conductivity is. So is any mass or power factor that rests on one, or itself changes by over 10%, or whose best doping isn't settled.", "The highest power factor is sought among the dopings of 10¹⁷ to 10²¹ per cm³ that give the coefficient the carriers' own sign, and leave the Fermi level within 0.5 eV of the gap. At 600 and 900 K it is still rising at one of those limits."]}, "run_times": {"this_property": ["r²SCAN+SOC single point with band energies, 3 runs (26 atoms, 30 k-points): from 30 s (bands at 32 k-points) to 4.5 min (bands at 194 k-points) on 16 vCPUs, summing to 6.5 min.", "BoltzTraP2, band interpolation and Boltzmann transport, 3 runs (26 atoms, 20 bands): from 33 s to 37 s (both of those: 301 irreducible k-points) on 4 vCPUs (AMD EPYC), summing to 1.8 min.", "BoltzTraP2, band interpolation and search for valleys (26 atoms, 20 bands, 113 irreducible k-points): 2 s on 4 vCPUs (AMD EPYC).", "Together these used 1.9 vCPU-hours."]}}